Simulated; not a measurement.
{"formula": "Sc4Pd3Zn2", "space_group": "C2/m", "property": "optical response and colour of a metal", "method": {"name": "r²SCAN", "program": "dft", "known_error": "In our tests on 21 metals, its reflectance near 633 nm missed the measured one by 4 percentage points in the median, but by 19 to 28 in copper, TiN and AuAl₂, and in an earlier test by 38 in VN."}, "notes": ["The spectrum is that of independent particles, without local fields or spin–orbit coupling. The free electrons' damping isn't calculated, but taken as 0.1 eV. The transitions between bands are smeared by 0.1 eV, and their lifetimes, which would smooth peaks and dips, are left out.", "A reflectance is a flat surface's at normal incidence, and the colour is that of its mirror reflection in daylight. They and ε are means over polarisations. The film is free-standing and has that mean ε, and the sunlight is AM1.5G. The sphere is far smaller than the wavelength, and a value for a range is a mean over photon energy.", "The lowest plasmon is taken as the first energy at which ε₁ rises through zero with an ε₂ under 2, or under 5 if that zero is sharp. The strongest peak of energy loss can lie far higher. Over 8 eV ε₁ often grazes zero, so the plasmon can be many eV wide, and another zero could have counted. Its energy hasn't been tested against measurement."], "structure": {"cell": {"a": 8.857, "b": 4.47, "c": 8.204, "beta": 98.49}, "sites": [["Sc", "4i", 0.0504, 0, 0.3353], ["Sc", "4i", 0.3505, 0, 0.1048], ["Pd", "2a", 0, 0, 0], ["Pd", "4i", 0.3484, 0, 0.4348], ["Zn", "4i", 0.272, 0, 0.7355]], "relaxed_in": "r²SCAN", "starting_structure": "a calculated one from the Alexandria database"}, "values": {"unscreened_plasma_energy_of_free_electrons_eV": 3.57, "least_unscreened_plasma_energy_over_polarisations_eV": 3.29, "polarisation_of_plasmon_and_onset": "in the direction in which the crystal conducts best", "lowest_plasmon_eV": 12.14, "interband_onset_eV": null, "reflectance_percent": {"450 nm": 41, "550 nm": 43, "633 nm": 48, "650 nm": 48}, "permittivity_at_633_nm": {"ε1": -0.75, "ε2": 13}, "interband_ε2": {"0.5 eV": 81, "0.75 eV": 38, "1 eV": 26, "1.25 eV": 21, "1.5 eV": 15, "2 eV": 12, "3 eV": 12, "5 eV": 9.5}, "plasmonic_quality_−ε1/ε2_at_633_nm": 0.06, "colour_CIELAB": {"L*": 72, "a*": 4, "b*": 3, "C*": 5}, "sunlight_absorbed_by_an_opaque_piece_percent": 44, "daylight_through_a_10_nm_film_percent": 37, "width_of_hyperbolic_range_eV": 0.0, "absorption_of_a_small_sphere_in_water_um2_per_um3": {"400 to 700 nm": 19, "700 to 1350 nm": 7.7}, "mean_interband_ε2_from_800_to_2500_nm": 31}, "ground_state": {"method": "r²SCAN", "program": "dft", "energy_above_hull_meV_per_atom": 93, "magnetic_order": "none"}, "notes_on_the_results": {"notes": ["The free electrons' plasma energy is 3.57 eV (4.0 at 14° from c, 3.4 along b and 3.3 at 23° from a). The plasmon is given for light polarised in the direction in which the crystal conducts best. That polarisation's ε₁ first rises through zero at 2.51 eV, but with an ε₂ of 9.5 that is too damped to count as a plasmon. The lowest zero that is sharp, or has little loss, is the plasmon at 12.14 eV.", "For light polarised in the direction in which the crystal conducts best, the ε₂ of the transitions between bands is already over 1 at 0.3 eV, the lowest energy that is looked at, so no onset is given. A clear window, in which it stays under 1 just above the plasmon, is looked for only where the plasmon lies under 5 eV.", "At 633 nm, by axis, ε is −4.8 + 13i at 22° from c, −0.53 + 10i along b and 3.1 + 14i at 30° from a. Depending on the polarisation, the reflectance runs from 44 to 56%, a contrast of 12 points.", "The absorption of a small sphere of it in water has no strong, clear peak between 0.5 and 5 eV, but rises to 53 μm² per μm³ by 5 eV. The sphere's plasmon needs ε₁ near −3.5 and a small ε₂.", "From 1.69 eV to 2.56 eV, ε₁ is negative for one polarisation and positive for another, and that is the widest of several such stretches. But to count as hyperbolic it has to be larger in size than ε₂ in both, and no such range is 0.05 eV wide. Within that stretch it comes nearest at 2.22 eV, where ε is −2.5 + 11i at 18° from c and 2.0 + 8.5i along b."]}, "run_times": {"this_property": ["r²SCAN single point with independent-particle optics (9 atoms, 384 k-points, 192-point k-mesh for the optics, 145 bands, k·p interpolation between the k-points): 3.6 min on 4 vCPUs (Intel Xeon)."]}}